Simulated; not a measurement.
{"formula": "CsBeVTe3", "space_group": "P2_1/m", "property": "electric field gradients and quadrupole couplings", "method": {"name": "r²SCAN+rVV10", "program": "dft", "known_error": "In our tests on 74 crystals, none a known magnet or with a U, 83 quadrupole couplings lay typically 10% from the measured ones, but small ones can be far off, and in four salts with nearly degenerate d orbitals Fe's Mössbauer splittings were mostly 1.6 to 3 times too large."}, "notes": ["The gradients are for atoms at rest. Vzz is the tensor's principal value of largest size. A coupling is the size of eQVzz/h, for the isotope's tabulated quadrupole moment Q (Stone, IAEA, INDC(NDS)-0833, 2021). A site's number counts its element's sites in the structure's order.", "Spin–orbit coupling is left out, which can move the gradients at and beside Te. In our tests it moved some heavy elements' by next to nothing, and Bi's in Bi₂Se₃ by over half.", "The gradients are those of the magnetic state, whose order, uneven filling of the orbitals or slight distortion can give a site a gradient or an asymmetry that the structure's symmetry forbids. Where it makes a site's atoms differ, the largest is given. An NQR line leaves out the hyperfine field of that order, which would split it.", "The remaining notes are on the crystal's structure and ground state.", "Without a U, the gap in r²SCAN+rVV10 of a compound with moments on an open d shell can be several times too narrow.", "With spin–orbit coupling a gap in r²SCAN+rVV10 is usually too narrow, so it needn't be nearer the real one than the gap without.", "r²SCAN+rVV10 can choose the wrong magnetic order, or give one to a crystal that really has none."], "caution": "Some of these results are doubtful; see the notes after them.", "values": {"sites": {"Cs": {"Vzz_1e21_V_per_m2": -6.58, "asymmetry": 0.94, "isotope": "133Cs", "quadrupole_coupling_size_MHz": 0.546, "highest_NQR_line_MHz": 0.106}, "Be": {"Vzz_1e21_V_per_m2": -0.171, "asymmetry": 0.04, "isotope": "9Be", "quadrupole_coupling_size_MHz": 0.218, "highest_NQR_line_MHz": 0.109}, "V": {"Vzz_1e21_V_per_m2": 3.88, "asymmetry": 0.32, "Vzz_axis": "at 18° to its shortest bond (to Te)", "isotope": "51V", "quadrupole_coupling_size_MHz": 4.88, "highest_NQR_line_MHz": 1.04}, "Te1": {"Vzz_1e21_V_per_m2": -4.75, "asymmetry": 0.27}, "Te2": {"Vzz_1e21_V_per_m2": -9.71, "asymmetry": 0.05}, "Te3": {"Vzz_1e21_V_per_m2": -13.7, "asymmetry": 0.53}}}, "structure": {"cell": {"a": 10.024, "b": 4.053, "c": 10.317, "beta": 116.68}, "sites": [["Cs", "2e", 0.2025, 0.25, 0.2416], ["Be", "2e", 0.0788, 0.25, 0.5971], ["V", "2e", 0.6428, 0.25, 0.1219], ["Te", "2e", 0.1509, 0.25, 0.8535], ["Te", "2e", 0.5217, 0.25, 0.835], ["Te", "2e", 0.8007, 0.25, 0.4467]], "relaxed_in": "r²SCAN+rVV10", "starting_structure": "a calculated one from the Alexandria database"}, "ground_state": {"method": "r²SCAN+rVV10", "program": "dft", "energy_above_hull_meV_per_atom": 17, "magnetic_order": "ferromagnetic", "kind_of_order_is_decided_in_this_method": false}, "notes_on_the_results": {"notes": ["By Löwdin's projections, V's d orbitals hold 3.78 electrons, and dxy + dx²−y² − (dxz + dyz)/2 − dz² is +0.21, with z along the axis of Vzz. These counts move charge from anions to cations, so they compare only between sites with like neighbours, and to about 0.03 electron. A positive imbalance makes Vzz more positive, but uneven p orbitals, which aren't counted, often outweigh it.", "Where the asymmetry is near 1, Vzz's sign and axis say little.", "The remaining notes are on the crystal's structure and ground state.", "The magnetic order is undecided, since the lowest states are too close to rank with confidence."]}, "run_times": {"this_property": ["r²SCAN+rVV10 single point with electric field gradients (12 atoms, 120 k-points, spin-polarised): 74 s on 16 vCPUs (Intel Xeon).", "r²SCAN+rVV10 single point (12 atoms, 120 k-points, spin-polarised): 89 s on 16 vCPUs (Intel Xeon).", "Together these used 43 vCPU-minutes."]}}